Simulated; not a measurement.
{"formula": "BaSrSiO4", "space_group": "Pnma", "property": "random alloy", "of": {"alloy": "(Ba1-xSrx)2SiO4", "x": 0.5}, "method": {"name": "r²SCAN on a special quasirandom cell of 112 atoms, at 0 K and without the entropy of mixing; the gap is HSE06's without spin–orbit coupling, self-consistent on one k-point, plus what a dense mesh adds in the end members, and with degenerate band edges averaged", "program": "The DFT code, and icet 4.0 for the arrangement"}, "notes": ["Ba is spread evenly over 2 kinds of site, though real atoms may prefer one."], "caution": "Some of these results are doubtful; see the notes after them.", "structure": {"cell": {"a": 7.322, "b": 5.744, "c": 10.024}, "sites": [[{"Ba": 0.5, "Sr": 0.5}, "4c", 0.003, 0.25, 0.1962], [{"Ba": 0.5, "Sr": 0.5}, "4c", 0.3381, 0.25, 0.9189], ["Si", "4c", 0.2761, 0.25, 0.581], ["O", "4c", 0.1882, 0.25, 0.4308], ["O", "4c", 0.4965, 0.25, 0.5763], ["O", "8d", 0.201, 0.0194, 0.6558]], "relaxed_in": "r²SCAN", "starting_structure": "one between the relaxed Ba2SiO4 and Sr2SiO4, both begun in the structure of Ba2SiO4, which is a calculated one from the Materials Project"}, "values": {"band_gap_eV": 6.33, "band_gap_with_spin_orbit_eV": 6.33, "gap_type": "direct", "valence_top_at": "Γ", "conduction_bottom_at": "Γ", "bowing_at_this_x_eV": null, "end_members_gaps_in_this_structure_eV": {"Ba2SiO4": 6.42, "Sr2SiO4": 6.24}, "mixing_energy_meV_per_atom": 12.6, "interaction_parameter_eV_per_shared_site": 0.176, "formation_energy_eV_per_atom": -3.264, "density_g_per_cm3": 5.0, "volume_Å3_per_atom": 15.05, "volume_above_vegards_law_percent": 0.9}, "ground_state": {"method": "r²SCAN", "program": "dft", "energy_above_hull_meV_per_atom": 30}, "notes_on_the_results": {"notes": ["The cell didn't keep the structure that is given, since the atoms of one kind of site moved 0.28 Å together, so its values are those of a distorted form.", "The bowing has no value, since the cell left the end members' symmetry. Taken as they stand, the gaps would give 0.01 eV.", "By a learned potential, Sr2SiO4 would distort in this structure and gain 7 meV per atom. Its energy and volume leave that out, while the alloy's cell was free to distort, so the mixing energy may be too low, and the departure from Vegard's law may be the distortion's.", "Among measured and predicted phases the hull is of BaSrSiO4 (P2_12_12_1), and lies 17 meV per atom below the end members in this structure, from which the mixing energy is taken.", "The structure is the supercell's average, in Ba2SiO4's symmetry, and the atoms lie up to 0.50 Å from its sites. A learned potential took the relaxation's first steps, and DFT finished it.", "The formation energy is relative to fcc Sr (ferromagnetic in r²SCAN, unlike the real metal; the moments lower that metal by about 8 meV per Sr atom), bcc Ba, diamond Si and O₂ molecules.", "The crystal lies 30 meV per atom above another structure of this formula, one built by analogy with a form of SrPbSiO₄, in space group P2_12_12_1. That structure has a formation energy of −3.295 eV per atom and 14.8 Å³ per atom, and is listed with 28 atoms in its primitive cell. On its own mesh of k-points, that structure's gap is 5.7 eV in r²SCAN."], "on_the_method": {"known_error": "In our tests on 19 crystals other than halides to which it gave over 6 eV, HSE06 missed the measured gap, mostly an edge of absorption, by 0.65 eV on average, and was usually too narrow."}}, "run_times": {"this_property": ["r²SCAN single point (28 atoms, 24 k-points, spin-polarised): 20 s on 4 vCPUs (AMD EPYC).", "r²SCAN single point (28 atoms, 90 k-points): 7 s on 16 vCPUs (AMD EPYC).", "r²SCAN relaxation (28 atoms, 24 k-points, 5 steps): 9 s on 16 vCPUs (Intel Xeon).", "r²SCAN single point with band energies, 2 runs (28 atoms, 24 k-points): 6 s (bands at 14 k-points) and 9 s (bands at 57 k-points) on 16 vCPUs (AMD EPYC).", "The learned potential PET-MAD, first guess at the structure, which DFT may not use (28 atoms): 15 s on 4 vCPUs (AMD EPYC).", "r²SCAN single point, 4 runs (28 atoms): from 13 s (24 k-points, spin-polarised) to 26 s (32 k-points) on 4 vCPUs (AMD EPYC), summing to 76 s.", "r²SCAN single point (28 atoms, 96 k-points): 11 s on 16 vCPUs (AMD EPYC).", "r²SCAN relaxation, 3 runs: from 8 s (28 atoms, 24 k-points, 4 steps) to 76 s (112 atoms, 2×2×2 k-mesh, 6 steps) on 16 vCPUs (AMD EPYC), summing to 95 s.", "r²SCAN single point with band energies, 2 runs: 12 s (28 atoms, 24 k-points, bands at 54 k-points) and 29 s (112 atoms, 1 k-point, bands at 4 k-points) on 16 vCPUs (AMD EPYC).", "r²SCAN single point with band energies, 3 runs (28 atoms): from 8 s (24 k-points, bands at 4 k-points) to 13 s (4 k-points, bands at 3 k-points) on 4 vCPUs (AMD EPYC), summing to 32 s.", "The learned potential PET-MAD, relaxations of the shaken end members, with the choice of their supercell (112 atoms): 3.0 min on 4 vCPUs (AMD EPYC).", "HSE06 single point with band energies, 4 runs (28 atoms, bands at 3 k-points): from 20 s (18 k-points) to 33 s (4 k-points) on 16 vCPUs (AMD EPYC), summing to 1.7 min.", "icet and the learned potential PET-MAD, search for a special quasirandom structure, and its relaxation to start DFT from (112 atoms): 4.1 min on 4 vCPUs (AMD EPYC).", "r²SCAN+SOC single point with band energies, 2 runs (28 atoms, 4 k-points, bands at 3 k-points): 12 to 13 s each on 16 vCPUs (AMD EPYC).", "HSE06 single point with unfolded bands (112 atoms, 1 k-point, bands at 3 k-points): 13 min on 16 vCPUs (AMD EPYC).", "Together these used 5.4 vCPU-hours.", "Its runs, timed or not, include those on its pure end members."]}}